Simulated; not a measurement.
{"property": "adsorption energy beyond DFT", "adsorbate": "HfCl4", "adsorbate_name": "hafnium tetrachloride", "adsorbate_formula": "Cl4Hf", "surface": "bare C54-TiSi₂(001)", "series": ["Adsorption of compounds of Hf on bare C54-TiSi₂(001), changing the ligands", "Adsorption of the compounds MCl4 on bare C54-TiSi₂(001), changing the central atom M", "Adsorption of HfCl4 on bare silicides and aluminides, changing the compound"], "definition": "The energy of the slab with one adsorbate, less those of the relaxed clean slab and the free adsorbate, so that a negative one means binding. It has no zero-point, thermal or spin–orbit term.", "slab": "The slab was cut from the bulk crystal, with 4 atomic layers. The lowest 2 are held at the bulk's places. Its cell has 32 Ti and 64 Si, and one adsorbate on one side, which is 0.64 per nm².", "structures": "A value beyond DFT is from single points on r²SCAN+rVV10's lattice and structures, and not at its own minimum. The structure with the adsorbate is the lowest found in which it stays whole, from poses that learned potentials proposed. Its Hf is bonded to 2 Si and 2 Ti of the surface; 3 of its Cl are each bonded to 1 Ti of the surface.", "methods": {"RPA": "Exact exchange and the RPA's correlation on PBEsol's orbitals, with PAW, cutoffs of 570 eV for the orbitals and 200 eV for the response, and the DFT code's own corrections for that cutoff and for the mesh. It takes the whole slab, without spin, in a cell 22 Å high, with a shifted 2×2 mesh, and the free adsorbate in a box. The slab has Fermi–Dirac smearing of 0.1 eV.", "the functionals": "Plane-wave PAW DFT, with a dipole correction and Gaussian smearing of 0.2 eV, extrapolated to none. r²SCAN+rVV10 relaxed the slabs at a cutoff of 570 eV with a shifted 2×2 mesh, and their energies are single points with a Γ-centred 3×3 mesh. rev-vdW-DF2, vdW-DF2 and optB88-vdW each relaxed the lowest structure and its references again, with no search of its own (so a looser form may be lower in it) and with the slab scaled to its own lattice, at 510 eV (570 for vdW-DF2 and optB88-vdW). The free adsorbate is in a box, at Γ with 0.01 eV of smearing. The DFT code's cutoffs are the middle of a smooth edge, and its single points have its search for lower electronic states. The slab's runs have no spin."}, "known_errors": {"beyond DFT": "This sort of face and adsorbate is unchecked against measurements. In tests of convergence alone, a finer mesh or a higher response cutoff moved the RPA by 0.01 eV (1%) on average.", "the functionals": "This sort of face wasn't checked against measurements. On others r²SCAN+rVV10 mostly bound small adsorbates too strongly, with mean errors of 23% for atoms, radicals and CO on bare metals, 31% for other molecules there and 41% on bare conducting compounds. Against the RPA on its own structures, on Cu, Ru, Mo and TiN, r²SCAN+rVV10 bound molecules more strongly by 0.42 eV on average (44%, in 38 cases), and atoms and radicals by 0.45 eV (12%, in 17). rev-vdW-DF2 did so by 21% and 13%. In 70 random cases, two searches that were at least as thorough as this one differed by over 0.05 eV in five (by up to 1.2 eV, or about 50%), and in a sixth only one of them found a minimum with the molecule whole. So a lower structure is missed in a few per cent or more. In 25 cases, 1.3 to 2 times the area moved the energy by 0.02 eV on average (1%), and 0.19 at most. On ten metallic faces two more held layers moved CO's and O's energies by 0.06 eV on average (2%), and by 0.13 at most."}, "notes": ["This four-layer slab takes a slight (2×1) distortion, which is calculated and not a measured one.", "The energies here count from a higher, metastable form."], "doubts": ["Some of these results are doubtful; see the notes after them."], "adsorption_energy_eV": {"RPA": -3.22, "r²SCAN+rVV10": -3.5, "rev-vdW-DF2": -3.35, "optB88-vdW": -3.37}, "agreement": "All the methods agree on the sign.", "structure": {"about": "In Å, from the slab's nearest atom, with z along the outward normal.", "cell_ang": [[12.547, 0.0, 0.0], [-1.763, 12.492, 0.0], [0.0, 0.0, 27.0]], "adsorbate": ["Hf -0.63 -2.27 2.15", "Cl -0.24 0.18 2.42", "Cl -3.27 -1.58 2.36", "Cl -1.38 -4.64 2.42", "Cl 1.29 -2.71 3.50"], "nearest_atoms_of_the_slab": ["Ti 0.00 0.00 0.00", "Ti -0.96 -4.60 0.00", "Ti -4.43 -1.48 0.04", "Si -1.70 -2.11 -0.22", "Si 0.91 -2.58 0.04", "Si -2.76 0.73 -0.20", "Si -3.67 -3.95 -0.19", "Si -0.83 2.54 -0.11", "Si -2.65 -6.92 -0.16", "Si -0.08 -7.12 -0.11", "Si 1.73 2.33 -0.13"]}, "notes_on_the_results": {"doubts": ["In rev-vdW-DF2 an atom of the slab far from the adsorbate moved by 0.3 Å, so that value may depend on the size of the cell, and compare two forms of the slab.", "It counts as whole, but has 1 Hf–Cl bond stretched by over 18%, and so has gone part of the way to a reaction."]}, "run_times": ["the RPA on PBEsol's orbitals, in the DFT code, 2 runs (96 to 101 atoms): 405 to 425 s each on one H200.", "the RPA on PBEsol's orbitals, for the free adsorbate, in the DFT code (5 atoms): 23 s on one H100."]}